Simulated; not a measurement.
{"formula": "NiW3(PO4)6", "space_group": "P1", "property": "electric field gradients and quadrupole couplings", "method": {"name": "r²SCAN+U (U = 2.4 eV on Ni and 3 eV on W)", "program": "our DFT code", "known_error": "In our tests on 74 crystals, none a known magnet or with a U, 83 quadrupole couplings lay typically 10% from the measured ones, but small ones can be far off, and in four salts with nearly degenerate d orbitals Fe's Mössbauer splittings were mostly 1.6 to 3 times too large."}, "notes": ["The gradients are for atoms at rest. Vzz is the tensor's principal value of largest size. A coupling is the size of eQVzz/h, for the isotope's tabulated quadrupole moment Q (Stone, IAEA, INDC(NDS)-0833, 2021). A site's number counts its element's sites in the structure's order.", "Spin–orbit coupling is left out, which can move the gradients at and beside W. In our tests it moved some heavy elements' by next to nothing, and Bi's in Bi₂Se₃ by over half.", "The gradient at Ni is less sure than the known error says. In our repeats of gradients over 0.3 × 10²¹ V/m² that passed our other checks, our DFT code's and VASP's sizes differed by over a quarter at 17 of 48 sites of Ni and 12 of 44 of Ir, against 4% of all others.", "We haven't compared a gradient at W1, W2 and W3 with measurement, so the known error doesn't cover it.", "The gradients are those of the magnetic state, whose order, uneven filling of the orbitals or slight distortion can give a site a gradient or an asymmetry that the structure's symmetry forbids. Where it makes a site's atoms differ, the largest is given. An NQR line leaves out the hyperfine field of that order, which would split it.", "The remaining notes are on the crystal's structure and ground state.", "The gap in r²SCAN+U may be too narrow, but a U on Mo or W can also open a gap in a crystal that is really a metal.", "The magnetic orders were compared without spin–orbit coupling, which is strong on W, and can change which is lowest.", "r²SCAN+U can choose the wrong magnetic order, or give one to a crystal that really has none.", "With a U, an order of the d orbitals can distort a crystal far more than it really does."], "caution": "Some of these results are doubtful; see the notes after them.", "structure": {"cell": {"a": 8.525, "b": 8.54, "c": 8.804, "alpha": 90.23, "beta": 118.53, "gamma": 119.93}, "sites": [["Ni", "1a", 0, 0, 0], ["W", "1a", 0.0025, 0.5053, 0.4963], ["W", "1a", 0.4221, 0.7126, 0.1411], ["W", "1a", 0.4276, 0.2123, 0.6481], ["P", "1a", 0.2086, 0.3844, 0.3141], ["P", "1a", 0.2123, 0.3237, 0.8211], ["P", "1a", 0.4906, 0.1113, 0.311], ["P", "1a", 0.4957, 0.8892, 0.8198], ["P", "1a", 0.9284, 0.8236, 0.3158], ["P", "1a", 0.9356, 0.6071, 0.8288], ["O", "1a", 0.0416, 0.2105, 0.1546], ["O", "1a", 0.0464, 0.1642, 0.8378], ["O", "1a", 0.0938, 0.4595, 0.3538], ["O", "1a", 0.1016, 0.5891, 0.9924], ["O", "1a", 0.1198, 0.3749, 0.6494], ["O", "1a", 0.1376, 0.989, 0.5017], ["O", "1a", 0.2818, 0.7511, 0.6348], ["O", "1a", 0.326, 0.1236, 0.1552], ["O", "1a", 0.3353, 0.3474, 0.4927], ["O", "1a", 0.3651, 0.281, 0.8062], ["O", "1a", 0.3735, 0.5112, 0.9881], ["O", "1a", 0.3869, 0.5544, 0.3025], ["O", "1a", 0.4496, 0.8606, 0.9699], ["O", "1a", 0.4559, 0.9115, 0.2783], ["O", "1a", 0.492, 0.1414, 0.488], ["O", "1a", 0.5277, 0.0861, 0.8005], ["O", "1a", 0.6751, 0.8813, 0.8463], ["O", "1a", 0.7102, 0.4386, 0.7875], ["O", "1a", 0.7192, 0.2543, 0.3582], ["O", "1a", 0.7412, 0.8335, 0.2858], ["O", "1a", 0.8787, 0.6311, 0.3488], ["O", "1a", 0.9277, 0.5435, 0.6581], ["O", "1a", 0.9626, 0.7913, 0.8459], ["O", "1a", 0.969, 0.8418, 0.1692]], "relaxed_in": "r²SCAN+U (U = 2.4 eV on Ni and 3 eV on W)", "starting_structure": "a calculated one from the Materials Project"}, "values": {"sites": {"Ni": {"Vzz_1e21_V_per_m2": 0.28, "asymmetry": 0.94, "isotope": "61Ni", "quadrupole_coupling_size_MHz": 1.1, "highest_NQR_line_MHz": 0.623}, "W1": {"Vzz_1e21_V_per_m2": 18.5, "asymmetry": 0.15}, "W2": {"Vzz_1e21_V_per_m2": 15.6, "asymmetry": 0.03}, "W3": {"Vzz_1e21_V_per_m2": 4.06, "asymmetry": 0.59}, "P1": {"Vzz_1e21_V_per_m2": -5.02, "asymmetry": 0.54}, "P2": {"Vzz_1e21_V_per_m2": -5.83, "asymmetry": 0.13}, "P3": {"Vzz_1e21_V_per_m2": -5.39, "asymmetry": 0.26}, "P4": {"Vzz_1e21_V_per_m2": -5.26, "asymmetry": 0.55}, "P5": {"Vzz_1e21_V_per_m2": -4.9, "asymmetry": 0.68}, "P6": {"Vzz_1e21_V_per_m2": -5.49, "asymmetry": 0.55}, "O1": {"Vzz_1e21_V_per_m2": 8.7, "asymmetry": 0.07, "Vzz_axis": "towards a neighbouring P", "isotope": "17O", "quadrupole_coupling_size_MHz": 5.39, "highest_NQR_line_MHz": 1.61}, "O2": {"Vzz_1e21_V_per_m2": 8.75, "asymmetry": 0.09, "Vzz_axis": "towards a neighbouring P", "isotope": "17O", "quadrupole_coupling_size_MHz": 5.41, "highest_NQR_line_MHz": 1.62}, "O3": {"Vzz_1e21_V_per_m2": 9.69, "asymmetry": 0.15, "Vzz_axis": "towards a neighbouring P", "isotope": "17O", "quadrupole_coupling_size_MHz": 6.0, "highest_NQR_line_MHz": 1.79}, "O4": {"Vzz_1e21_V_per_m2": 10.5, "asymmetry": 0.09, "Vzz_axis": "at 13° to its shortest bond (to P)", "isotope": "17O", "quadrupole_coupling_size_MHz": 6.52, "highest_NQR_line_MHz": 1.95}, "O5": {"Vzz_1e21_V_per_m2": 10.9, "asymmetry": 0.22, "Vzz_axis": "towards a neighbouring P", "isotope": "17O", "quadrupole_coupling_size_MHz": 6.75, "highest_NQR_line_MHz": 2.01}, "O6": {"Vzz_1e21_V_per_m2": 10.1, "asymmetry": 0.05, "Vzz_axis": "towards a neighbouring P", "isotope": "17O", "quadrupole_coupling_size_MHz": 6.28, "highest_NQR_line_MHz": 1.88}, "O7": {"Vzz_1e21_V_per_m2": 10.5, "asymmetry": 0.12, "Vzz_axis": "towards a neighbouring P", "isotope": "17O", "quadrupole_coupling_size_MHz": 6.49, "highest_NQR_line_MHz": 1.94}, "O8": {"Vzz_1e21_V_per_m2": 8.6, "asymmetry": 0.07, "Vzz_axis": "towards a neighbouring P", "isotope": "17O", "quadrupole_coupling_size_MHz": 5.32, "highest_NQR_line_MHz": 1.59}, "O9": {"Vzz_1e21_V_per_m2": 10.6, "asymmetry": 0.15, "Vzz_axis": "towards a neighbouring P", "isotope": "17O", "quadrupole_coupling_size_MHz": 6.54, "highest_NQR_line_MHz": 1.95}, "O10": {"Vzz_1e21_V_per_m2": 9.86, "asymmetry": 0.09, "Vzz_axis": "at 12° to its shortest bond (to P)", "isotope": "17O", "quadrupole_coupling_size_MHz": 6.1, "highest_NQR_line_MHz": 1.83}, "O11": {"Vzz_1e21_V_per_m2": 10.1, "asymmetry": 0.16, "Vzz_axis": "towards a neighbouring P", "isotope": "17O", "quadrupole_coupling_size_MHz": 6.22, "highest_NQR_line_MHz": 1.86}, "O12": {"Vzz_1e21_V_per_m2": 10.6, "asymmetry": 0.09, "Vzz_axis": "at 13° to its shortest bond (to P)", "isotope": "17O", "quadrupole_coupling_size_MHz": 6.54, "highest_NQR_line_MHz": 1.96}, "O13": {"Vzz_1e21_V_per_m2": 10.9, "asymmetry": 0.37, "Vzz_axis": "towards a neighbouring P", "isotope": "17O", "quadrupole_coupling_size_MHz": 6.76, "highest_NQR_line_MHz": 1.98}, "O14": {"Vzz_1e21_V_per_m2": 9.84, "asymmetry": 0.12, "Vzz_axis": "towards a neighbouring P", "isotope": "17O", "quadrupole_coupling_size_MHz": 6.09, "highest_NQR_line_MHz": 1.82}, "O15": {"Vzz_1e21_V_per_m2": 10.6, "asymmetry": 0.03, "Vzz_axis": "towards a neighbouring P", "isotope": "17O", "quadrupole_coupling_size_MHz": 6.57, "highest_NQR_line_MHz": 1.97}, "O16": {"Vzz_1e21_V_per_m2": 9.57, "asymmetry": 0.05, "Vzz_axis": "towards a neighbouring P", "isotope": "17O", "quadrupole_coupling_size_MHz": 5.93, "highest_NQR_line_MHz": 1.78}, "O17": {"Vzz_1e21_V_per_m2": 8.89, "asymmetry": 0.16, "Vzz_axis": "towards a neighbouring P", "isotope": "17O", "quadrupole_coupling_size_MHz": 5.51, "highest_NQR_line_MHz": 1.64}, "O18": {"Vzz_1e21_V_per_m2": 10.1, "asymmetry": 0.09, "Vzz_axis": "towards a neighbouring P", "isotope": "17O", "quadrupole_coupling_size_MHz": 6.24, "highest_NQR_line_MHz": 1.87}, "O19": {"Vzz_1e21_V_per_m2": 10.9, "asymmetry": 0.4, "Vzz_axis": "towards a neighbouring P", "isotope": "17O", "quadrupole_coupling_size_MHz": 6.76, "highest_NQR_line_MHz": 1.97}, "O20": {"Vzz_1e21_V_per_m2": 11.1, "asymmetry": 0.44, "Vzz_axis": "towards a neighbouring P", "isotope": "17O", "quadrupole_coupling_size_MHz": 6.89, "highest_NQR_line_MHz": 1.99}, "O21": {"Vzz_1e21_V_per_m2": 10.3, "asymmetry": 0.07, "Vzz_axis": "towards a neighbouring P", "isotope": "17O", "quadrupole_coupling_size_MHz": 6.38, "highest_NQR_line_MHz": 1.91}, "O22": {"Vzz_1e21_V_per_m2": 10.1, "asymmetry": 0.13, "Vzz_axis": "towards a neighbouring P", "isotope": "17O", "quadrupole_coupling_size_MHz": 6.27, "highest_NQR_line_MHz": 1.88}, "O23": {"Vzz_1e21_V_per_m2": 8.85, "asymmetry": 0.09, "Vzz_axis": "towards a neighbouring P", "isotope": "17O", "quadrupole_coupling_size_MHz": 5.48, "highest_NQR_line_MHz": 1.64}, "O24": {"Vzz_1e21_V_per_m2": 8.71, "asymmetry": 0.05, "Vzz_axis": "towards a neighbouring P", "isotope": "17O", "quadrupole_coupling_size_MHz": 5.39, "highest_NQR_line_MHz": 1.62}}}, "ground_state": {"method": "r²SCAN+U", "program": "our DFT code", "energy_above_hull_meV_per_atom": 20, "magnetic_order": "ferrimagnetic", "kind_of_order_is_decided_in_this_method": false}, "notes_on_the_results": {"notes": ["By Löwdin's projections, O13's p orbital along the axis of Vzz holds 1.53 electrons, and the two across it 1.78 each on average; O19's p orbital along the axis of Vzz holds 1.53 electrons, and the two across it 1.78 each on average; O20's p orbital along the axis of Vzz holds 1.53 electrons, and the two across it 1.78 each on average. These counts move charge from anions to cations, so they compare only between sites with like neighbours, and to about 0.03 electron. In our tests such counts followed large changes of a gradient, but not always those of about 10%.", "Where the asymmetry is near 1, Vzz's sign and axis say little.", "The remaining notes are on the crystal's structure and ground state.", "The crystal's relaxation began in space group R3 with 34 atoms in the primitive cell, and didn't keep that symmetry.", "The electrons with a U may settle in several states, and this is the lowest that a search found in this cell."]}, "run_times": {"this_property": ["Our DFT code, r²SCAN+U single point with electric field gradients (68 atoms, 64 k-points, spin-polarised): 9.3 min on 16 vCPUs (AMD EPYC).", "Our DFT code, r²SCAN+U single point (68 atoms, 64 k-points, spin-polarised): 16 min on 16 vCPUs (AMD EPYC).", "Together these used 6.8 vCPU-hours."]}}